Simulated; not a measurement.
{"formula": "Ca2MnCrO6", "space_group": "P-1", "property": "dielectric response", "method": {"name": "r²SCAN+U (U = 1.7 eV on Mn and 1 eV on Cr) finite displacements for the vibrations and the Born charges, by forces and Berry phases, and HSE06 perturbation theory for the electronic permittivity, at 0 K, in its magnetic order", "program": "dft", "known_error": "In our tests of this method on magnetic insulators in which HSE06 gave a value, most of them with a U, the electronic permittivity was typically 5% from the measured one (12 crystals, whose mean errors reached 10%), and the static one typically 7% (15, many measured at room temperature, whose mean errors reached 21%)."}, "notes": ["Perturbation theory here doesn't take r²SCAN with spin, so the electronic permittivity is HSE06's, on the same structure.", "The indices and the reflectance, at normal incidence, hold well below the gap and above the vibrations, and the polarisability is by Clausius and Mossotti's relation. A single permittivity is a mean over directions, and the single index and the reflectance follow from the mean electronic permittivity. The principal indices are listed lowest first, and the birefringence is their spread.", "Tensors have x along a and y in the plane of a and b, and a Born tensor is that of the atom at its site's listed position, with a row for each direction of the field. An element's sites are numbered in the structure's order.", "The listed frequencies are harmonic, at Γ and transverse, with each degenerate set given once. Stability away from Γ wasn't calculated.", "The remaining notes are on the crystal's structure and ground state.", "In our tests on oxides, the gap in r²SCAN with a U missed measured ones by 0.5 eV on average, and was about as often too wide as too narrow.", "r²SCAN+U can choose the wrong magnetic order, or give one to a crystal that really has none.", "With a U, an order of the d orbitals can distort a crystal far more than it really does."], "caution": "Some of these results are doubtful; see the notes after them.", "values": {"static_permittivity": 46.8, "electronic_permittivity": 6.83, "ionic_permittivity": 40.0, "refractive_index": 2.61, "principal_refractive_indices": [2.578, 2.607, 2.652], "birefringence": 0.074, "reflectance_below_the_gap": 0.199, "electronic_polarisability_Å3_per_formula_unit": 16.4, "static_permittivity_tensor": [[46.2, 0.1, -2.2], [0.1, 47.0, -3.0], [-2.2, -3.0, 47.2]], "electronic_permittivity_tensor": [[6.68, 0.05, -0.07], [0.05, 6.78, 0.02], [-0.07, 0.02, 7.02]], "born_charges_e": [{"site": "Ca1", "mean": 2.46, "tensor": [[2.52, -0.27, -0.03], [-0.22, 2.39, 0.05], [0.03, 0.04, 2.46]]}, {"site": "Ca2", "mean": 2.39, "tensor": [[2.39, 0.18, 0.03], [0.21, 2.41, 0.01], [-0.04, 0.01, 2.37]]}, {"site": "Mn1", "mean": 5.91, "tensor": [[5.79, 0.47, 0.59], [-0.95, 5.97, 0.04], [-0.8, -0.39, 5.95]]}, {"site": "Mn2", "mean": 6.02, "tensor": [[5.96, 1.1, -0.78], [-0.34, 6.1, -0.03], [0.88, 0.18, 6.01]]}, {"site": "Cr1", "mean": 6.87, "tensor": [[5.91, -2.22, -1.44], [0.6, 7.21, -0.2], [0.57, -1.17, 7.49]]}, {"site": "Cr2", "mean": 7.1, "tensor": [[7.02, 0.24, 0.61], [1.78, 6.32, 0.29], [-1.38, -0.43, 7.97]]}, {"site": "O1", "mean": -2.87, "tensor": [[-1.68, -0.04, 0.11], [0.13, -1.54, 0.15], [0, 0.13, -5.39]]}, {"site": "O2", "mean": -2.79, "tensor": [[-3.31, -1.51, 0.02], [-1.86, -3.42, 0.05], [0.01, 0.04, -1.63]]}, {"site": "O3", "mean": -3.09, "tensor": [[-3.69, -1.99, 0.02], [-2.15, -3.58, -0.02], [0.25, 0.15, -1.99]]}, {"site": "O4", "mean": -2.79, "tensor": [[-3.42, 1.57, 0.02], [1.68, -3.4, 0], [0.02, 0.04, -1.56]]}, {"site": "O5", "mean": -3.02, "tensor": [[-3.25, 2.18, 0.28], [1.8, -3.92, -0.18], [-0.09, 0.09, -1.89]]}, {"site": "O6", "mean": -3.24, "tensor": [[-1.91, 0.09, 0.06], [-0.15, -1.73, -0.11], [0.19, 0.39, -6.08]]}], "infrared_active_frequencies_cm-1": [142, 153, 164, 175, 195, 201, 212, 235, 236, 241, 272, 287, 292, 307, 316, 337, 349, 355, 370, 376, 410, 414, 418, 433, 464, 473, 491, 503, 526, 540, 544, 554, 561], "permittivity_that_each_adds": [2.27, 4.18, 1.22, 1.22, 0.96, 5.87, 1.06, 1.27, 1.3, 1.34, 5.73, 0.47, 1.74, 4.32, 0.12, 0.37, 1.75, 1.11, 0.49, 0.18, 0.19, 0.14, 0.27, 0.26, 0.18, 0.03, 0.02, 0.04, 0.05, 0.24, 0.35, 0.76, 0.5], "other_optical_frequencies_cm-1": [161, 168, 182, 192, 203, 227, 229, 246, 256, 297, 340, 346, 367, 372, 460, 465, 476, 500, 502, 541, 589, 690, 715, 757], "highest_polar_longitudinal_frequency_cm-1": 804}, "structure": {"cell": {"a": 5.269, "b": 5.326, "c": 7.411, "alpha": 90.12, "beta": 90.13, "gamma": 90.14}, "sites": [["Ca", "2i", 0.0062, 0.5397, 0.2511], ["Ca", "2i", 0.4907, 0.0389, 0.2518], ["Mn", "1a", 0, 0, 0], ["Mn", "1b", 0, 0, 0.5], ["Cr", "1e", 0.5, 0.5, 0], ["Cr", "1h", 0.5, 0.5, 0.5], ["O", "2i", 0.0734, 0.0167, 0.7504], ["O", "2i", 0.2074, 0.2866, 0.0406], ["O", "2i", 0.2115, 0.2887, 0.4654], ["O", "2i", 0.284, 0.7916, 0.464], ["O", "2i", 0.2921, 0.7889, 0.034], ["O", "2i", 0.4362, 0.5109, 0.7495]], "relaxed_in": "r²SCAN+U (U = 1.7 eV on Mn and 1 eV on Cr)", "starting_structure": "a calculated one from the Open Quantum Materials Database"}, "ground_state": {"method": "r²SCAN+U", "program": "dft", "energy_above_hull_meV_per_atom": 35, "magnetic_order": "ferrimagnetic"}, "notes_on_the_results": {"notes": ["Of the 40.0 that the ions add to the mean permittivity, 5.87 comes from the vibration at 201 cm⁻¹ (kinetic energy 42% Cr, 25% Mn, 21% O and 12% Ca), 5.73 from that at 272 cm⁻¹ (56% O, 22% Mn and 12% Ca) and 4.32 from that at 307 cm⁻¹ (45% Mn and 45% O). The lowest vibration that adds 0.1 or more is at 142 cm⁻¹ (43% Ca, 25% Cr, 16% Mn and 16% O), and adds 2.27. The polar vibrations' mean frequency, weighted by what each adds and taken over inverse squares, is 219 cm⁻¹.", "The lowest optical vibration's kinetic energy is 43% Ca, 25% Cr, 16% Mn and 16% O, and the highest one's 100% O.", "Where the gap without exact exchange is narrow or closed, as it is here, HSE06's electronic permittivity can be far off.", "Whether it has a gap depends on its magnetic state, since it is a metal in at least one other that was tried.", "The structure's symmetry forbids piezoelectricity.", "For comparison, the crystal was relaxed again and calculated wholly in PBEsol, with a U of 2.8 eV on Cr and 3.9 eV on Mn. Its volume there is 0.7% smaller. Its gap on the k-mesh is then 0.40 eV. That gives a mean electronic permittivity of 11.39 and a static one of 42.1, with the lowest vibration at 141 cm⁻¹. That relaxation, and any run in PBEsol with phonons or Berry phases, count in this record's times, but not in its values.", "The remaining notes are on the crystal's structure and ground state.", "The crystal's structure is within 0.1 Å of space group P2_1/m.", "The crystal's relaxation began in space group P2_1/m with 20 atoms in the primitive cell, and didn't keep that symmetry.", "In rougher runs, whose k-points may differ, another magnetic order lies only 0.8 meV per Mn or Cr atom above the one that is given, and has a gap in r²SCAN+U that is about 0.4 eV wider."]}, "run_times": {"this_property": ["r²SCAN+U finite-difference Γ-point phonons with their ground state (20 atoms, 192 k-points, spin-polarised): 80 min on 16 vCPUs (Intel Xeon).", "r²SCAN+U single point with Berry-phase polarisation, 61 runs (20 atoms, 245 k-points, spin-polarised): 30 s to 3.4 min each on 16 vCPUs, summing to 1.8 h.", "HSE06 single point (20 atoms, 36 k-points, spin-polarised): 16 min on 16 vCPUs (AMD EPYC).", "HSE06 DFPT permittivity and Born charges with their ground state (20 atoms, 36 k-points, further k-points of its own for the field's response, spin-polarised): 53 min on 32 vCPUs (Intel Xeon).", "PBEsol+U single point, 14 runs (20 atoms, spin-polarised): from 12 s (24 k-points, light settings) to 52 s (48 k-points) on 4 vCPUs (Intel Xeon), summing to 7.2 min.", "PBEsol+U single point, 2 runs (20 atoms, 192 k-points, spin-polarised): 30 to 31 s each on 16 vCPUs (Intel Xeon).", "PBEsol+U search for the lowest filling of the orbitals, 2 runs (20 atoms, spin-polarised, light settings): 28 s (18 k-points) and 94 s (12 k-points) on 4 vCPUs (Intel Xeon).", "PBEsol+U relaxation (20 atoms, 96 k-points, spin-polarised, 7 steps): 47 s on 16 vCPUs (Intel Xeon).", "PBEsol+U single point with band energies, 3 runs (20 atoms, 192 k-points, spin-polarised): from 39 s (bands at 45 k-points) to 54 s (bands at 112 k-points) on 16 vCPUs (Intel Xeon), summing to 2.4 min.", "PBEsol+U DFPT Γ-point phonons, permittivity and Born charges with their ground state (20 atoms, 192 k-points, further k-points of its own for the field's response, spin-polarised): 13 min on 16 vCPUs (Intel Xeon).", "Together these used 88 vCPU-hours."]}}